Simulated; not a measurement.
{"formula": "NdFe4P12", "space_group": "Im-3", "property": "orbital make-up of the electronic states", "method": {"name": "r²SCAN, with Löwdin's projections of the states", "program": "our DFT code", "known_error": "In our tests on 61 crystals, our DFT code and VASP agreed within 0.05 eV on a centre and 1 point on a share nine times in ten, but another choice of orbitals often changes a share by 10 to 60% of itself, and typically moves a centre by 0.1 eV, or by 0.3 for an early metal's d and 0.7 for a metal's p."}, "notes": ["Our DFT code projects the states on free atoms' orbitals, made orthogonal by Löwdin's method, and our own script averages over energy, so counts and shares are approximate.", "A shell's centre is the mean energy of the middle 80% of its filled states, over all its element's atoms, and its marks are the means around their 10% and 90% points. Its count includes its share of the bonds, so a formally empty shell has one too.", "Energies are from the Fermi level, and states are counted down to −12 eV, or −17 for Nd 5d and P 3p. A shell may have gaps between its marks, so its centre is a mean and needn't be a level. Weight in a distant band can pull a mark far out, and the centre too.", "Densities of states are of both spins, and are converged to about 5%, except beside narrow peaks and in dips. Those at the Fermi level are averaged over about 0.1 eV, so beside a steep edge they take in its tail.", "The rest of the states lies in shells that aren't named, such as most elements' outer s, or in no orbital, as between the atoms. Most metals' empty p shells aren't projected on, so their neighbours' counts and shares take in part of that weight.", "The d shell of Nd is wide enough to take in part of the neighbours' states, so its weight in the filled states and at the Fermi level can be too high.", "The remaining notes are on the crystal's structure and ground state.", "Nd is calculated as trivalent, with its 4f electrons held in the core, so their moment and levels are left out. Its PAW file is pslibrary's, regenerated with an added f projector that was set by agreement with VASP.", "r²SCAN puts the magnetic metals Cr, Fe and Co too low in energy beside many of their compounds, so one that has been made can seem unstable, most of all where that element is among its competing phases."], "structure": {"cell": {"a": 7.788}, "sites": [["Nd", "2a", 0, 0, 0], ["Fe", "8c", 0.25, 0.25, 0.25], ["P", "24g", 0, 0.1508, 0.3533]], "relaxed_in": "r²SCAN", "starting_structure": "a measured one from the Crystallography Open Database"}, "values": {"filled_shells": {"Nd 5d": {"electrons_per_atom": 2.3, "centre_eV": -4.3, "lower_mark_eV": null, "upper_mark_eV": -0.8}, "Fe 3d": {"electrons_per_atom": 7.1, "centre_eV": -1.37, "lower_mark_eV": -4.1, "upper_mark_eV": -0.3}, "P 3p": {"electrons_per_atom": 3.4, "centre_eV": -3.92, "lower_mark_eV": -9.1, "upper_mark_eV": -1.0}}, "states_at_the_fermi_level_per_eV_per_atom": 0.37, "mean_states_per_eV_per_atom_in_ranges_from_the_fermi_level": {"−1.5 to 0 eV": 1.03, "−0.3 to 0 eV": 0.68, "0 to 0.3 eV": 0.16, "0 to 1.5 eV": 0.07}, "shares_at_the_fermi_level_percent": {"Fe 3d": 45, "P 3p": 45, "Nd 5d": 1, "the rest": 9}, "states_at_the_fermi_level_per_eV_per_atom_of_its_element": {"Nd 5d": 0.063, "Fe 3d": 0.72, "P 3p": 0.24}}, "ground_state": {"method": "r²SCAN", "program": "our DFT code", "energy_above_hull_meV_per_atom": 15, "magnetic_order_without_4f_moments": "none"}, "notes_on_the_results": {"notes": ["Part of Nd 5d lies far down, among the s bands, which pull its lower mark down to −10.9 eV, so that isn't given as a value.", "Within 1.5 eV of the Fermi level the density of states, per eV and atom and averaged over about 0.1 eV, is highest (1.51) at −0.55 eV. It stays above half of that from −1.13 to −0.18 eV. Unaveraged, it is under 0.002, as in a gap or a very light band, from about +1.08 to +1.28 eV."]}, "run_times": {"this_property": ["Our DFT code, r²SCAN single point with density of states (17 atoms, 7×7×7 k-mesh, 12×12×12 k-mesh for the density of states): 19 s on 16 vCPUs (AMD EPYC)."]}}